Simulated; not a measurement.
{"formula": "ScCo2", "space_group": "Fd-3m", "property": "relaxed structure and ground state", "method": {"name": "rVV10", "program": "VASP 6.6.1", "in_general": "The crystal is relaxed with density functional theory in VASP, a plane-wave PAW code, using rVV10, a nonlocal van der Waals functional, with spin. DFT starts from a learned potential's guess (PET-MAD or PET-OMat) where that lies near the starting structure, and from the starting structure too where the guess goes far. A few collinear magnetic orders are tried wherever a moment survives, and the relaxation keeps the starting symmetry unless such an order lowers it. All this is at 0 K, for perfectly ordered crystals, without zero-point energy, spin–orbit coupling or a Hubbard U. VASP gives the energies, forces and stresses, and our own optimiser moves the atoms and the cell, with the stress corrected for the finite cutoff.", "caveats": ["This functional's exchange is a GGA's, which makes a magnetic insulator's gap far too narrow, or closes it. In our test rev-vdW-DF2 gave NiCl₂ 1.0 eV, where HSE06 gave 4.2."]}, "notes": ["This functional's exchange is a GGA's, which makes a magnetic insulator's gap far too narrow, or closes it. In our test rev-vdW-DF2 gave NiCl₂ 1.0 eV, where HSE06 gave 4.2."], "values": {"volume_Å3_per_atom": 13.74, "density_g_per_cm3": 6.56, "formation_energy_eV_per_atom": -0.369, "band_gap_eV": 0.0, "magnetic_order": "ferromagnetic", "net_spin_moment_μB_per_formula_unit": 1.68, "largest_atomic_spin_moment_μB": 1.06}, "structure": {"origin_choice": 2, "cell": {"a": 6.909}, "sites": [["Sc", "8a", 0.125, 0.125, 0.125], ["Co", "16d", 0.5, 0.5, 0.5]], "relaxed_in": "rVV10", "starting_structure": "a measured one from the Crystallography Open Database", "before_relaxation": {"space_group": "Fd-3m", "origin_choice": 2, "cell": {"a": 6.89}, "sites": [["Sc", "8a", 0.125, 0.125, 0.125], ["Co", "16d", 0.5, 0.5, 0.5]]}}, "measured": ["Measured at an unlisted temperature: a = 6.890 Å (Voprosy Teorii i Primeneniya Redkozem Metal., Akad. Nauk SSSR 1983, 153, 1964; COD 1524430). The relaxed volume is 0.8% larger."], "notes_on_the_results": {"notes": ["Relaxed ScCo₂: space group Fd-3m, 6 atoms in the primitive cell, 13.74 Å³ per atom, 6.56 g/cm³", "Neighbours: Sc has 12 Co at 2.86 Å and 4 Sc at 2.99 Å. Co has 6 Co at 2.44 Å and 6 Sc at 2.86 Å [icosahedron].", "Formation energy: −0.369 eV per atom, from hcp Sc (space group P6_3/mmc) and ferromagnetic hcp Co (space group P6_3/mmc).", "Magnetism: ferromagnetic, with a net moment of 1.68 μB per formula unit (μ₀M = 0.473 T). The moments within atomic spheres, whose radii are about 0.4 of each atom's shortest bond and so grow with it, are Sc −0.22, Co 1.06 μB.", "This is the lowest state found from six collinear starts. On the structure relaxed from parallel spins, rougher runs with fewer k-points give the states these energies in meV per Co, by the share of Co–Co pairs that are opposed: parallel, 0; none at 2.44 Å and half at 4.23 Å (0.8 μB on only 3/4 of the Co), +15.4; no moments, +22; 1/3 at 2.44 Å and 2/3 at 4.23 Å (0.3 μB on Co), +23. With each relaxed and with the full k-points, the best other state lies 12.2 meV per Co higher.", "Band gap (rVV10): none, so it is a metal. The density of states at the Fermi level, averaged over about 0.1 eV, is 0.94 per eV per atom. Its spin polarisation is 31%, in favour of the minority spin."]}, "run_times": {"this_calculation": ["VASP, rVV10 single point, 11 runs: from 41 s (6 atoms, 4×4×4 k-mesh, spin-polarised, light settings) to 8.2 min (12 atoms, 256 k-points, spin-polarised, light settings) on 16 vCPUs (AMD EPYC), summing to 35 min.", "The learned potential PET-OMat, finite-difference Hessian to precondition DFT's relaxation, 2 runs: 8 s (6 atoms) and 10 s (12 atoms) on 4 vCPUs (AMD EPYC).", "VASP, rVV10 relaxation, 2 runs (spin-polarised): 2.8 min (6 atoms, 6×6×6 k-mesh, 2 steps) and 17 min (12 atoms, 108 k-points, 4 steps) on 16 vCPUs (AMD EPYC).", "VASP, rVV10 single point with band energies (6 atoms, 8×8×8 k-mesh, bands at 68 k-points, spin-polarised): 2.6 min on 16 vCPUs (AMD EPYC).", "Together these used 15 vCPU-hours."]}}